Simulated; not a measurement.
{"step": "CHCHCHC* → CHCHC* + CH*", "face": "Al₃Sc(111)", "about": "Part of a network of reactions for the thermal atomic layer deposition of Al3Sc on itself. The slab was cut from the crystal at rev-vdW-DF2's lattice (a = 4.094 Å), and is 7.3 Å thick, with its lowest 50% of atoms held and Al and Sc outermost. In rev-vdW-DF2 it had the lowest surface energy of 9 endings of 5 low-index faces that aren't polar, each in its smallest cell, at chemical potentials midway between those of the film's equilibria with its two neighbouring solids. In rev-vdW-DF2's tests of this slab with Cl, CO and an adatom, a finer k-mesh than the energies' moved an energy of adsorption by up to 0.03 eV (2.3%), a wider cell (where the site was the same) by 0.04 eV (2.8%), and more held layers by 0.11 eV (7.6%), where the percentages are of those energies' mean size.", "method": "Plane-wave PAW DFT in our DFT code. rev-vdW-DF2 made the structures and vibrations, from starts that learned potentials proposed, and r²SCAN+rVV10, optB88-vdW and RPBE are single points on those structures. optB88-vdW is close kin to rev-vdW-DF2, so their agreement shows little, and RPBE has no dispersion, so it binds large fragments too weakly. A star marks what is adsorbed. Each fragment is alone in its cell on a clean face, where a film that grows is crowded and rough. Energies are electronic, with no zero-point energy unless they say so. The slab is Al48Sc16, with its lowest 32 atoms held, in a cell of 1.16 nm² by 25 Å, with a dipole correction. Its k-mesh is 2×2 shifted for structures and 3×3 shifted for energies, which are extrapolated from a Gaussian smearing of 0.2 eV. Each energy had a search for lower electronic states. rev-vdW-DF2's also tested for a magnet, and the other methods have spin only where it found one. Wavenumbers are with the slab held still, so by the reduced mass the stretch of a bond to one of its atoms is too low, by up to about half where that atom is much the lighter. Reactants and products are each at their lowest found, and apart, from runs that aren't among those timed here. Atoms count as bonded within 1.22 times the sum of their covalent radii plus 0.1 Å, and hollows of different stacking aren't told apart.", "search": "The learned potential PET-MAD began 18 scans and 40 guesses with the bonds half made, and refined the lowest, which it also tried at 24 other places. Another learned potential climbed from 32 copies of the lowest tops. DFT tried 2 of the lowest paths, and a lower one may exist. Moves between sites and conformers are taken to be faster than the step. One calculator jumped between all these structures, which is the likely cause of any warning on its trajectory's energy.", "known_errors": ["Against 15 barriers of small molecules on Ru, Rh, Ir and NiAl, derived from measurements (three are those of functionals that match molecular beams, one of them RPBE), the mean absolute error was 0.41 eV (46% of the mean size) in rev-vdW-DF2, 0.50 (55%) in r²SCAN+rVV10, 0.35 (39%) in optB88-vdW and 0.16 (18%) in RPBE. On average rev-vdW-DF2 put the 7 from the gas 0.56 eV (77%) too low, the 5 splittings on the surface 0.29 eV (31%) too low and the 3 recombinations 0.28 eV (22%) too high. In rev-vdW-DF2, 29 differences between them of over 0.2 eV (0.87 on average) were 58% off, and 86% had the right sign. So rev-vdW-DF2 missed our pass mark (0.2 eV and 25%, with differences under 50% off and 85% right in sign). RPBE met it. Trends between faces are barely tested. No measured case had a halogen, a precursor or a large ligand, or was on Mo or a silicide.", "A random 162 steps were searched again on PET-MAD alone, about three times as hard and from another seed. In rev-vdW-DF2 its top was over 0.1 eV lower (about 14% of a typical barrier) in 24, and that much higher in 11. Only 10 of the lower ones were converged saddles that lead to the products, and those were at most 0.5 eV lower.", "As a test of the program alone, VASP made r²SCAN+rVV10 single points on the same structures for 1099 steps of smaller fragments without spin. Its barriers differed from our DFT code's by a mean 0.004 eV (0.6% of their mean size), and by at most 0.03."], "outcome": "The top is a saddle that was converged on DFT's forces, with a negative curvature along its mode. DFT relaxations from its two sides gave the structures before and after it. Those could stop at 0.05 eV/Å, so either may be a shelf and no true minimum.", "top_above_the_reactants_eV": {"rev-vdW-DF2": 1.42, "r²SCAN+rVV10": 1.5, "optB88-vdW": 1.37, "RPBE": 1.52, "range": "0.15 eV, 10% of their mean size (0.13 eV without RPBE)"}, "reaction_energy_eV": {"rev-vdW-DF2": 0.61, "r²SCAN+rVV10": 0.53, "optB88-vdW": 0.51, "RPBE": 0.71, "range": "0.20 eV, 34% of their mean size (0.10 eV without RPBE)", "signs": "agree"}, "rates": {"about": "By transition-state theory, at kT/h over the highest in free energy of the top and the two sides, with no tunnelling, diffusion or count of equivalent paths. Where two fragments meet, a constant is per site, and is to be multiplied by both coverages. The adsorbate's atoms vibrate harmonically on a rigid slab, with imaginary modes and those under 50 cm⁻¹ raised to that, which understates the entropy of what is loosely bound.", "°C": [200, 300, 400], "forward": {"rev-vdW-DF2_zero_point_change_to_the_top_eV": -0.09, "rev-vdW-DF2_prefactor_over_the_top_at_300_°C_per_s": "7.3e+12", "log10_rate_constant_per_s": {"rev-vdW-DF2": [-1.3, 1.2, 3.0], "r²SCAN+rVV10": [-2.2, 0.5, 2.4], "optB88-vdW": [-0.8, 1.6, 3.3], "RPBE": [-2.4, 0.4, 2.3], "range": [1.6, 1.2, 1.0], "range_without_RPBE": [1.4, 1.1, 0.9]}}, "backward": {"rev-vdW-DF2_zero_point_change_to_the_top_eV": 0.01, "rev-vdW-DF2_prefactor_over_the_top_at_300_°C_per_s": "4.7e+12", "log10_rate_constant_per_s": {"rev-vdW-DF2": [4.0, 5.5, 6.6], "r²SCAN+rVV10": [2.2, 4.0, 5.3], "optB88-vdW": [3.4, 5.0, 6.1], "RPBE": [4.0, 5.5, 6.6], "range": [1.8, 1.5, 1.3], "range_without_RPBE": [1.8, 1.5, 1.3]}}}, "in_rev-vdW-DF2": {"apart": {"CHCHCHC*": "C to 2 Al and 1 Sc (×2); C to 1 Sc (×2)", "CH*": "C to 3 Al and 1 Sc", "CHCHC*": "C to 2 Al and 1 Sc; C to 1 Sc; C to 1 Al and 1 Sc"}, "along_the_path": {"before": {"eV_against_the_top_on_the_structures_mesh": -0.34, "parting_C4–C6_Å": 1.57, "bonded": "C to 2 Al and 1 Sc (×2); C to 1 Sc; C to 1 Al and 1 Sc"}, "top": {"eV_against_the_top_on_the_structures_mesh": 0.0, "parting_C4–C6_Å": 2.15, "bonded": "C to 2 Al and 1 Sc (×2); C to 1 Sc; C to 1 Al and 1 Sc"}, "after": {"eV_against_the_top_on_the_structures_mesh": -0.74, "parting_C4–C6_Å": 4.18, "bonded": "C to 2 Al and 1 Sc; C to 1 Sc; C to 1 Al and 1 Sc; C to 3 Al and 1 Sc"}}, "at_the_top": {"bonds_to_the_slab_Å": {"C1–Al(s)": [1.98, 2.01], "C1–Sc(s)": [2.31], "C2–Sc(s)": [2.41], "C4–Al(s)": [2.12], "C4–Sc(s)": [2.33], "C6–Al(s)": [2.0, 2.1], "C6–Sc(s)": [2.19]}, "own_bonds_Å": {"C1–C2": 1.39, "C2–H3": 1.1, "C2–C4": 1.44, "C4–H5": 1.1, "C6–H7": 1.1}, "bader_charge_e": -3.73, "bader_charges_e": {"C1": -1.54, "C2": -0.07, "H3": 0.03, "C4": -0.72, "H5": 0.04, "C6": -1.51, "H7": 0.05}, "work_function_eV": {"clean": 4.43, "with_it": 4.21}, "d_band_centre_of_the_bonded_atoms_when_clean_eV": 1.95, "largest_move_of_a_slab_atom_Å": 0.29, "wavenumbers_cm-1": "314i 240 271 357 375 415 422 449 490 657 670 840 846 889 1016 1129 1204 1350 2935 3009 3037", "structure_Å": "C1 0.00 0.00 1.16; C2 0.71 -0.82 2.04; H3 1.20 -0.40 2.93; C4 1.08 -2.17 1.67; H5 1.45 -2.83 2.47; C6 3.14 -1.87 1.10; H7 3.55 -2.08 2.10; Sc(s) 1.68 -0.86 -0.17; Al(s) -1.39 -0.76 -0.07; Al(s) 0.14 1.76 0.27; Al(s) 0.14 -3.31 0.15; Al(s) 4.55 -0.73 0.06; Al(s) 3.15 -3.47 -0.11"}}, "run_times": ["a search for a fragment's poses with the learned potential PET-MAD (71 atoms): 574 s on 16 vCPUs (AMD EPYC).", "a search for a step's saddles with the learned potential PET-MAD (71 atoms): 358 s on 16 vCPUs (Intel Xeon).", "rev-vdW-DF2 search for a saddle and its ends in our DFT code, with the learned potential PET-MAD choosing the steps (71 atoms): 454 s on 16 vCPUs (AMD EPYC).", "rev-vdW-DF2 relaxation of a slab in our DFT code (64 atoms): 17 s on 16 vCPUs (AMD EPYC).", "rev-vdW-DF2 single point on a slab in our DFT code, with a search for lower electronic states, 3 runs (64 to 71 atoms): 14 to 122 s each on 16 vCPUs (AMD EPYC).", "r²SCAN+rVV10 single point on a slab in our DFT code, with a search for lower electronic states, 2 runs (64 to 71 atoms): 59 to 117 s each on 16 vCPUs (AMD EPYC).", "optB88-vdW single point on a slab in our DFT code, with a search for lower electronic states, 2 runs (64 to 71 atoms): 23 to 38 s each on 16 vCPUs (AMD EPYC).", "RPBE single point on a slab in our DFT code, with a search for lower electronic states, 2 runs (64 to 71 atoms): 12 to 27 s each on 16 vCPUs (AMD EPYC).", "searches for saddles and their ends with a learned potential, and not DFT (71 atoms): 19 s on one shared H100.", "rev-vdW-DF2 force constants of an adsorbate by finite differences in our DFT code, 2 runs (71 atoms): 283 to 334 s each on 16 vCPUs (AMD EPYC, Intel Xeon)."]}